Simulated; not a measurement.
{"fragment": "BH2OC(CH3)(CHC(CH3)(O))", "formula": "BC5H9O2", "face": "Co(0001)", "about": "Part of a network of reactions for the thermal atomic layer deposition of Co on itself. The slab was cut from the crystal at rev-vdW-DF2's lattice (a = 2.478, c = 4.003 Å), and is 6.0 Å thick, with its lowest 50% of atoms held. It's a magnet in rev-vdW-DF2, with up to 1.7 μB on an atom, and the learned potentials that proposed its structures take no spin. In rev-vdW-DF2's tests of this slab with Cl, CO and an adatom, a finer k-mesh than the energies' moved an energy of adsorption by up to 0.02 eV (1.2%), a wider cell (where the site was the same) by 0.01 eV (0.7%), and more held layers by 0.02 eV (0.9%), where the percentages are of those energies' mean size. r²SCAN+rVV10 makes the clean slab a stronger magnet than rev-vdW-DF2 does (1.80 μB an atom against 1.67), and can stand apart on it: counted from CH₄ and H₂, it puts a C atom 0.67 eV higher, against at most 0.13 on the pure metals without spin.", "method": "Plane-wave PAW DFT. rev-vdW-DF2 made the structures and vibrations, from starts that learned potentials proposed, and r²SCAN+rVV10, optB88-vdW and RPBE are single points on those structures. optB88-vdW is close kin to rev-vdW-DF2, so their agreement shows little, and RPBE has no dispersion, so it binds large fragments too weakly. A star marks what is adsorbed. Each fragment is alone in its cell on a clean face, where a film that grows is crowded and rough. Energies are electronic, with no zero-point energy unless they say so. The slab is Co64, with its lowest 32 atoms held, in a cell of 0.85 nm² by 22.5 Å, with a dipole correction. Its k-mesh is 2×2 shifted for structures and 3×3 shifted for energies, which are extrapolated from a Gaussian smearing of 0.2 eV. Each energy had a search for lower electronic states. rev-vdW-DF2's also tested for a magnet, and the other methods have spin only where it found one. Free molecules and solids were relaxed in rev-vdW-DF2 too, in cells and meshes of their own, and each method has one cutoff for them and the slab. Atoms count as bonded within 1.22 times the sum of their covalent radii plus 0.1 Å, and hollows of different stacking aren't told apart. Wavenumbers are with the slab held still, so by the reduced mass the stretch of a bond to one of its atoms is too low, by up to about half where that atom is much the lighter.", "search": "The learned potential PET-MAD relaxed 112 starts, which were made by docking it at random sites. It then tried 96 changes to the lowest. Another learned potential relaxed 144 more starts. DFT relaxed 5 of the proposed structures.", "known_errors": ["Against 9 binding energies of H, O and small molecules on Ru, Rh and Ir, derived from measurements, the mean absolute error was 0.33 eV (29% of the mean size) in rev-vdW-DF2, 0.49 (43%) in r²SCAN+rVV10, 0.33 (29%) in optB88-vdW and 0.29 (25%) in RPBE. In rev-vdW-DF2, all of them were too strong. RPBE's error is mostly that of NH₃ and two alkanes, which it binds too weakly or not at all. In rev-vdW-DF2, 7 differences between them of over 0.2 eV (0.61 on average) were 25% off, and 100% had the right sign. So rev-vdW-DF2 missed our pass mark (0.2 eV and 25%, with differences under 50% off and 85% right in sign). Trends between faces are barely tested. No measured case had a halogen, a precursor or a large ligand, or was on Mo or a compound.", "A random 75 early fragments were searched again, about three times as hard and from another seed. In rev-vdW-DF2 that found a state over 0.1 eV lower (3% of a mean formation energy) in 6 of them, by at most 0.8 eV. The larger ones among them had had about 50 to 65 starts on PET-MAD, where later ones have 112."], "first_starts_that_became_something_else_on_PET-MAD": {"cyclo[BC(CH3)(CHC(CH3)(O))O]* + 2 H*": 27, "BHOC(CH3)(CHC(CH3)(O))* + H*": 18, "cyclo[BH2OC(CH3)CHC(CH3)O]*": 2, "BH2OC(CH2)(CHC(CH3)(O))* + H*": 1, "others": 1}, "adsorption_energy_eV": {"reaction": "BH2OC(CH3)(CHC(CH3)(O))(g) → BH2OC(CH3)(CHC(CH3)(O))*", "rev-vdW-DF2": -1.65, "r²SCAN+rVV10": -1.91, "optB88-vdW": -1.47, "RPBE": 0.67, "range": "2.58 eV, 181% of their mean size (0.44 eV without RPBE)", "signs": "differ, but only by RPBE's"}, "formation_energy_eV": {"reaction": "BH3(g) + 2 H2O(g) + 5 CH4(g) → BH2OC(CH3)(CHC(CH3)(O))* + 9 H2(g)", "rev-vdW-DF2": 1.91, "r²SCAN+rVV10": 2.35, "optB88-vdW": 2.01, "RPBE": 5.31, "range": "3.40 eV, 117% of their mean size (0.44 eV without RPBE)", "signs": "agree"}, "desorption": {"about": "Whole, by detailed balance with an ideal gas, assuming that every collision sticks with no barrier, on 15 sites a nm². It may react sooner. The adsorbate's atoms vibrate harmonically on a rigid slab, with imaginary modes and those under 50 cm⁻¹ raised to that, which understates the entropy of what is loosely bound.", "°C": [200, 300, 400], "rev-vdW-DF2_zero_point_change_on_adsorbing_eV": -0.15, "free_energy_of_adsorption_at_10_Pa_eV": {"rev-vdW-DF2": [-0.28, 0.04, 0.34], "r²SCAN+rVV10": [-0.53, -0.22, 0.09], "optB88-vdW": [-0.09, 0.22, 0.52]}, "log10_rate_constant_per_s": {"rev-vdW-DF2": [1.0, 4.2, 6.4], "r²SCAN+rVV10": [-1.8, 1.9, 4.4], "optB88-vdW": [2.9, 5.8, 7.7], "range": [4.7, 3.9, 3.3]}, "unbound_at_this_structure_or_too_weakly_bound_for_a_rate_in": ["RPBE"]}, "in_rev-vdW-DF2": {"bonded": "B to 3 Co; H to 1 Co; C to 1 Co (×3); O to 2 Co", "bonds_to_the_slab_Å": {"B1–Co(s)": [2.02, 2.14, 2.19], "H2–Co(s)": [1.64], "C5–Co(s)": [2.01], "C10–Co(s)": [2.1], "C12–Co(s)": [2.02], "O17–Co(s)": [2.0, 2.09]}, "own_bonds_Å": {"B1–H2": 1.33, "B1–H3": 1.27, "B1–O4": 1.44, "O4–C5": 1.45, "C5–C6": 1.51, "C5–C10": 1.47, "C10–C12": 1.47, "C12–C13": 1.51, "C12–O17": 1.37}, "bader_charge_e": -1.1, "bader_charges_e": {"B1": 1.34, "O4": -1.24, "C5": 0.32, "C6": 0.04, "C10": -0.19, "C12": 0.45, "C13": 0.02, "O17": -1.05}, "work_function_eV": {"clean": 5.21, "with_it": 4.25}, "d_band_centre_of_the_bonded_atoms_when_clean_eV": -1.39, "moment_of_the_cell_μB": {"clean": 106.89, "with_it": 104.64}, "largest_move_of_a_slab_atom_Å": 0.11, "wavenumbers_cm-1": "94 114 124 143 177 193 220 244 270 277 325 339 394 403 427 439 495 534 609 671 702 758 850 874 936 955 972 985 995 1031 1045 1131 1158 1214 1302 1315 1345 1346 1412 1415 1422 1429 1711 2043 2805 2903 2911 2971 2992 3024 3070", "poses_and_their_eV_above_it_on_the_structures_mesh": [["B to 3 Co; H to 1 Co; C to 1 Co (×3); O to 2 Co", 0.0], ["B to 3 Co; H to 1 Co (×2); C to 1 Co (×3); O to 2 Co", 0.05], ["B to 3 Co; H to 1 Co (×2); C to 1 Co (×3); O to 2 Co", 0.14], ["B to 3 Co; H to 1 Co (×2); O to 1 Co; C to 1 Co (×3); O to 2 Co", 0.17]], "structure_Å": "B1 0.00 0.00 1.55; H2 0.28 -1.30 1.63; H3 0.96 0.75 1.91; O4 -1.27 0.33 2.14; C5 -2.32 -0.65 2.02; C6 -2.20 -1.74 3.06; H7 -3.03 -2.45 2.96; H8 -2.23 -1.29 4.07; H9 -1.26 -2.30 2.95; C10 -3.65 -0.05 1.82; H11 -4.50 -0.73 2.06; C12 -3.98 1.38 1.92; C13 -3.30 2.31 2.89; H14 -2.22 2.15 2.95; H15 -3.50 3.36 2.61; H16 -3.74 2.14 3.89; O17 -5.27 1.75 1.64; Co(s) 0.09 -1.28 0.00; Co(s) -1.19 0.94 -0.03; Co(s) 1.27 0.95 0.10; Co(s) -2.44 -1.21 0.09; Co(s) -3.61 0.98 -0.02; Co(s) -4.96 3.10 0.07; Co(s) -6.19 0.93 0.07"}, "run_times": ["a search for a fragment's poses with the learned potential PET-MAD (81 atoms): 1,221 s on 16 vCPUs (AMD EPYC).", "relaxations with a learned potential, and not DFT (81 atoms): 24 s on one shared H100.", "rev-vdW-DF2 relaxation of a slab, 6 runs (64 to 81 atoms): 82 to 519 s each on 16 vCPUs (AMD EPYC, Intel Xeon).", "rev-vdW-DF2 single point on a slab, with a search for lower electronic states, 3 runs (64 to 81 atoms): 138 to 329 s each on 16 vCPUs (Intel Xeon).", "r²SCAN+rVV10 single point on a slab, with a search for lower electronic states, 2 runs (64 to 81 atoms): 241 to 713 s each on 16 vCPUs (AMD EPYC, Intel Xeon).", "optB88-vdW single point on a slab, with a search for lower electronic states, 2 runs (64 to 81 atoms): 277 to 406 s each on 16 vCPUs (Intel Xeon).", "RPBE single point on a slab, with a search for lower electronic states, 2 runs (64 to 81 atoms): 124 to 132 s each on 16 vCPUs (AMD EPYC).", "rev-vdW-DF2 force constants of an adsorbate by finite differences in the DFT code, 3 runs (81 atoms): 683 to 1,442 s each on 16 vCPUs (AMD EPYC, Intel Xeon)."]}